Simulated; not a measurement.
{"formula": "BaPd(IO3)4", "space_group": "P1", "property": "Pockels effect", "method": {"name": "r²SCAN perturbation theory for χ⁽²⁾, the Raman tensors, the Born charges and the vibrations at Γ, in a clamped cell at 0 K and at low optical frequency", "program": "The DFT code, with our own scripts for combining those by Veithen, Gonze and Ghosez's formula", "known_error": "In our tests on ten bulk crystals with gaps over 1.5 eV in r²SCAN, a main entry was typically 16% from the measured one and 0.6 to 1.3 times it, but three or four times off against films of AlN and GaN, and other entries were rougher."}, "notes": ["r is in Voigt's notation, with x along a and y in the plane of a and b. Symmetry gives the entries that aren't listed, and all change sign in the inverted crystal.", "Each largest value is over all polarisations of the light and directions of the field. The field's sense, which isn't given, is the one that makes r positive, and its parts' signs follow that.", "A field E changes the refractive index n by −n³rE/2.", "The electrons' and the ions' parts are given for the six largest entries only.", "The values leave out spin–orbit coupling.", "The remaining notes are on the crystal's structure and ground state.", "In our tests on compounds of Rh, Ir, Pd, Pt or Au with oxygen or a halogen, the gap in r²SCAN was typically 30 to 50% narrower than HSE06's, which may itself be too wide."], "values": {"largest_r_pm_per_V": 11.8, "largest_n3r_pm_per_V": 108, "largest_n3r_over_the_permittivity_along_the_field_pm_per_V": 11.2, "of_the_largest_r": {"light_polarised": "at θ = 26° from z and φ = −127° from x", "field": "at θ = 26° from z and φ = −128° from x", "electrons_part_pm_per_V": 3.38, "ions_part_pm_per_V": 8.47, "clamped_permittivity_along_the_field": 10.0, "vibrations_that_give_most": [{"frequency_cm-1": 707, "part_pm_per_V": 1.55, "kinetic_energy": "90% on O and 10% on I"}, {"frequency_cm-1": 208, "part_pm_per_V": 1.42, "kinetic_energy": "88% on O"}, {"frequency_cm-1": 77, "part_pm_per_V": 1.13, "kinetic_energy": "53% on O, 30% on I and 16% on Ba"}]}, "of_the_largest_n3r_over_the_permittivity": {"light_polarised": "at θ = 23° from z and φ = −119° from x", "field": "at θ = 42° from z and φ = −145° from x", "refractive_index": 2.095, "r_pm_per_V": 11.1, "electrons_part_pm_per_V": 3.12, "ions_part_pm_per_V": 8.02, "clamped_permittivity_along_the_field": 9.17, "vibrations_that_give_most": [{"frequency_cm-1": 208, "part_pm_per_V": 1.36, "kinetic_energy": "88% on O"}, {"frequency_cm-1": 707, "part_pm_per_V": 1.32, "kinetic_energy": "90% on O and 10% on I"}]}, "r_pm_per_V": {"r33": 8.87, "r32": -3.56, "r11": -2.97, "r43": -2.78, "r21": -2.53, "r53": -2.44, "r62": -2.4, "r63": 2.29, "r61": 2.16, "r42": 2.03, "r51": 1.91, "r31": -1.81, "r22": 1.31, "r12": 1.29, "r23": 1.12, "r41": 1.09, "r52": -0.41, "r13": -0.03}, "electrons_parts_pm_per_V": {"r33": 2.63, "r32": -0.72, "r11": -0.86, "r43": -0.75, "r21": -0.25, "r53": -0.71}, "ions_parts_pm_per_V": {"r33": 6.24, "r32": -2.84, "r11": -2.11, "r43": -2.03, "r21": -2.28, "r53": -1.73}, "refractive_indices_for_light_polarised": {"at θ = 90° from z and φ = 176° from x": 1.793, "at θ = 80° from z and φ = 86° from x": 1.995, "at θ = 10° from z and φ = −94° from x": 2.11}}, "structure": {"cell": {"a": 5.835, "b": 7.374, "c": 8.109, "alpha": 105.35, "beta": 94.36, "gamma": 112.66}, "sites": [["Ba", "1a", 0.0008, 0.0003, 0.0003], ["Pd", "1a", 0.2191, 0.9977, 0.4747], ["I", "1a", 0.3011, 0.6928, 0.6898], ["I", "1a", 0.3075, 0.6432, 0.1739], ["I", "1a", 0.6111, 0.3441, 0.848], ["I", "1a", 0.6823, 0.308, 0.3425], ["O", "1a", 0.0326, 0.3955, 0.0943], ["O", "1a", 0.0801, 0.7809, 0.5928], ["O", "1a", 0.111, 0.7894, 0.2356], ["O", "1a", 0.1692, 0.697, 0.8862], ["O", "1a", 0.2919, 0.2109, 0.7066], ["O", "1a", 0.3401, 0.2131, 0.3528], ["O", "1a", 0.424, 0.6436, 0.3865], ["O", "1a", 0.483, 0.3109, 0.0417], ["O", "1a", 0.5765, 0.9396, 0.774], ["O", "1a", 0.6306, 0.6018, 0.8781], ["O", "1a", 0.688, 0.0639, 0.2283], ["O", "1a", 0.8121, 0.3393, 0.5637]], "relaxed_in": "r²SCAN", "starting_structure": "a measured one from the Crystallography Open Database"}, "ground_state": {"method": "r²SCAN", "program": "dft", "energy_above_hull_meV_per_atom": 0, "magnetic_order": "none"}, "notes_on_the_results": {"notes": ["The electrons' response keeps r²SCAN's own gap, which is about 2.4 eV on its k-mesh, though a mesh can miss the band edges. The cell is clamped, as above its acoustic resonances, so the part that a piezoelectric strain adds is left out.", "The product n³r is largest for about the same light and field as r."]}, "run_times": {"this_property": ["r²SCAN DFPT Raman tensors and χ⁽²⁾ with their ground state (18 atoms, 36 k-points, further k-points of its own for the field's response): 2.8 min on 16 vCPUs (Intel Xeon).", "r²SCAN DFPT Γ-point phonons, permittivity and Born charges with their ground state (18 atoms, 60 k-points, further k-points of its own for the field's response): 2.2 min on 16 vCPUs (Intel Xeon).", "Together these used 79 vCPU-minutes."]}}